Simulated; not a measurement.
{"formula": "LuOsB2", "space_group": "Pnma", "property": "plasma frequency and Fermi velocity", "method": {"name": "r²SCAN", "program": "The DFT code and BoltzTraP2 26.3.1", "known_error": "In our tests on 28 metals, its plasma frequencies missed the measured ones by 13% in the median and were mostly too high, most of all in the magnets Fe and FeSn, at 1.7 and 2.6 times the measured."}, "notes": ["BoltzTraP2 interpolated the bands from 195 irreducible k-points. The sums over the Fermi surface are at 300 K, without spin–orbit coupling. The plasma frequency is Drude's, unscreened. All electrons are taken to have one mean free path λ, which isn't calculated. Correlations that make electrons heavier are left out."], "structure": {"cell": {"a": 5.778, "b": 5.244, "c": 6.282}, "sites": [["Lu", "4c", 0.01, 0.25, 0.1676], ["Os", "4c", 0.1769, 0.25, 0.6801], ["B", "8d", 0.1413, 0.5814, 0.4627]], "relaxed_in": "r²SCAN", "starting_structure": "a calculated one from the Materials Project"}, "values": {"plasma_frequency_eV": 1.91, "rms_fermi_velocity_1e5_m_per_s": 2.23, "resistivity_times_mean_free_path_1e-16_ohm_m2": 32.9, "lowest_plasma_frequency_eV": 1.86, "highest_plasma_frequency_eV": 1.98, "resistivity_times_mean_free_path_along_best_axis_1e-16_ohm_m2": 32.0, "resistivity_times_mean_free_path_along_worst_axis_1e-16_ohm_m2": 33.4}, "ground_state": {"method": "r²SCAN", "program": "dft", "energy_above_hull_meV_per_atom": 0, "magnetic_order": "none"}, "notes_on_the_results": {"notes": ["The plasma frequency is 1.98 eV along a, 1.89 along b and 1.86 along c, with a root mean square of 1.91. On their own k-mesh, these sums have 0.33 states per eV and atom at the Fermi level.", "The resistivity times λ is 32.0 × 10⁻¹⁶ Ω m² along a, 33.2 along c and 33.4 along b, with a harmonic mean of 32.9."]}, "run_times": {"this_property": ["r²SCAN single point with band energies, 3 runs (16 atoms, 240 k-points): from 11 s (bands at 84 k-points) to 19 s (bands at 320 k-points) on 16 vCPUs (AMD EPYC), summing to 43 s.", "BoltzTraP2, band interpolation and Boltzmann transport, 2 runs (16 atoms, 4 bands): 3 s (84 irreducible k-points) and 3 s (195 irreducible k-points) on 4 vCPUs (AMD EPYC).", "Together these used 12 vCPU-minutes."]}}